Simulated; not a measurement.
{"formula": "Sr2Mg3In4Al", "space_group": "P-4m2", "property": "relaxed structure and formation energy", "method": {"name": "r²SCAN", "program": "dft", "known_error": "On alloys and other crystals with few anions or none in our tests, it missed measured formation enthalpies by 0.05 eV per atom and volumes by 1.5% on average. Its competing phases and elements may have used any of our builds. Put on one zero, their energies agreed within 0.13 meV per atom in nine of ten, but about one magnetic run in fifty ended in another state."}, "notes": ["A learned potential took the relaxation's first steps, and DFT finished it. No distortion of lower symmetry was looked for, except any that an order of spins or orbitals brings, so the crystal may be unstable against one.", "The hull is built from a list of measured and predicted phases of these elements, in the same method. Most of those were relaxed by a learned potential and then loosely by DFT, which in a few left the potential's cell as it was.", "The states at the Fermi level are averaged over about 0.1 eV.", "A label such as Mg1 counts that element's sites, in the structure's order.", "Our list of phases has no other structure of this formula, so none was compared."], "values": {"formation_energy_eV_per_atom": -0.339, "energy_above_hull_meV_per_atom": 46, "cohesive_energy_eV_per_atom": 2.53, "band_gap_eV": 0.0, "states_at_fermi_level_per_eV_per_atom": 0.35, "unenhanced_sommerfeld_coefficient_mJ_per_K2_per_mol_of_atoms": 0.82, "density_g_per_cm3": 4.51, "volume_Å3_per_atom": 27.02, "magnetic_order": "none", "dimensions_of_bonding": 3, "is_polar": false, "nearest_neighbours_Å": {"Mg–In": 2.81, "In–Al": 2.88, "Sr–In": 3.54}, "neighbours": {"Sr": "8 In (4 at 3.54 and 4 at 3.99 Å), 6 Mg (4 at 3.58 and 2 at 3.85 Å) and 2 Al at 3.85 Å", "Mg1": "4 In at 2.88 Å, 4 Al at 3.27 Å and 4 Sr at 3.85 Å [distorted cuboctahedron]", "Mg2": "5 In (1 at 2.81 and 4 at 2.93 Å) and 4 Sr at 3.58 Å", "In1 and In2": "4 Mg at 2.93 Å, 4 In at 3.27 Å and 4 Sr at 3.99 Å [distorted cuboctahedron]", "In3": "3 Mg (1 at 2.81 and 2 at 2.88 Å), 2 Al at 2.88 Å and 4 Sr at 3.54 Å", "Al": "4 In at 2.88 Å, 4 Mg at 3.27 Å and 4 Sr at 3.85 Å [distorted cuboctahedron]"}, "lowest_mixture_of_other_formulas": [{"formula": "SrMg2In2", "space_group": "I4/mmm", "share_of_atoms": 0.375, "formation_energy_eV_per_atom": -0.382, "structure_is_from": "the Materials Project"}, {"formula": "SrIn2", "space_group": "P6_3/mmc", "share_of_atoms": 0.3, "formation_energy_eV_per_atom": -0.621, "structure_is_from": "the Materials Project"}, {"formula": "Mg3In", "space_group": "Pm-3m", "share_of_atoms": 0.2, "formation_energy_eV_per_atom": -0.111, "structure_is_from": "the Materials Project"}, {"formula": "SrAl4", "space_group": "I4/mmm", "share_of_atoms": 0.125, "formation_energy_eV_per_atom": -0.26, "structure_is_from": "the Materials Project"}], "energy_above_that_mixture_meV_per_atom": 46}, "structure": {"cell": {"a": 4.622, "c": 12.65}, "sites": [["Sr", "2g", 0, 0.5, 0.2432], ["Mg", "1a", 0, 0, 0], ["Mg", "2g", 0, 0.5, 0.6419], ["In", "1c", 0.5, 0.5, 0.5], ["In", "1d", 0, 0, 0.5], ["In", "2g", 0, 0.5, 0.8644], ["Al", "1b", 0.5, 0.5, 0]], "relaxed_in": "r²SCAN", "before_relaxation": {"source": "a calculated one from the Alexandria database", "space_group": "P-4m2", "cell": {"a": 4.702, "c": 12.476}, "sites": [["Sr", "2g", 0, 0.5, 0.2397], ["Mg", "1a", 0, 0, 0], ["Mg", "2g", 0, 0.5, 0.6416], ["In", "1c", 0.5, 0.5, 0.5], ["In", "1d", 0, 0, 0.5], ["In", "2g", 0, 0.5, 0.8664], ["Al", "1b", 0.5, 0.5, 0]]}}, "notes_on_the_results": {"notes": ["The formation energy is relative to fcc Sr (ferromagnetic in r²SCAN, unlike the real metal; the moments lower that metal by about 8 meV per Sr atom), hcp Mg, tetragonal In and fcc Al.", "No lower state came from starting with parallel or opposed spins."]}, "run_times": {"relaxation_and_ground_state": ["The learned potential PET-MAD, first guess at the structure, which DFT may not use (10 atoms): 10 s on 4 vCPUs (Intel Xeon).", "r²SCAN single point, 7 runs (10 atoms): from 9 s to 25 s (both of those: 128 k-points, spin-polarised, light settings) on 4 vCPUs (AMD EPYC), summing to 99 s.", "r²SCAN single point, 3 runs (20 atoms, 64 k-points, spin-polarised, light settings): 11 to 17 s each on 16 vCPUs (AMD EPYC), summing to 40 s.", "r²SCAN relaxation (10 atoms, 128 k-points, 5 steps): 11 s on 4 vCPUs (AMD EPYC).", "r²SCAN relaxation (10 atoms, 324 k-points, 4 steps): 12 s on 16 vCPUs (AMD EPYC).", "r²SCAN single point with band energies (10 atoms, 196 k-points, bands at 103 k-points): 8 s on 16 vCPUs (AMD EPYC).", "Together these used 24 vCPU-minutes."]}}